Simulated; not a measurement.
{"formula": "CsPa2Br8", "space_group": "P-1", "property": "band gap", "method": {"name": "HSE06, without phonons or spin–orbit coupling", "program": "dft", "known_error": "We have no test on such magnets, and in our tests on four magnetic dioxides of actinides HSE06 missed the measured gap by 0.3 eV on average."}, "notes": ["Spin–orbit coupling, which is left out, splits a partly filled f shell, and may change this gap markedly.", "Coordinates of k are in the reciprocal axes of the conventional cell.", "The remaining notes are on the crystal's structure and ground state.", "Few compounds of Pa have been made, so a missing competing phase is likelier than usual.", "A partly filled 5f shell has several states in r²SCAN, and a calculation can end in one that is up to 0.1 eV per atom above the lowest, with another gap and another ranking of the magnetic orders. An order of the 5f electrons can distort a crystal far more here than it really does: in our tests it strained a cubic one by 3.5%.", "r²SCAN puts the filled 5f levels of protactinium too high and the empty ones too low, so the real gap may be much wider than r²SCAN's, as it was by 1.5 to 2 eV in our tests of three dioxides.", "r²SCAN+rVV10 can choose the wrong magnetic order, or give one to a crystal that really has none."], "caution": "The crystal's structure or ground state is in some doubt; see the notes after the results.", "values": {"band_gap_eV": 1.67, "gap_type": "direct", "valence_top_at": "Γ", "conduction_bottom_at": "Γ", "least_direct_gap_eV": 1.67, "band_gap_with_spin_orbit_eV": null}, "structure": {"cell": {"a": 7.511, "b": 7.525, "c": 9.131, "alpha": 69.79, "beta": 76.36, "gamma": 65.41}, "sites": [["Cs", "1a", 0, 0, 0], ["Pa", "2i", 0.2762, 0.2356, 0.4832], ["Br", "2i", 0.1387, 0.6801, 0.3826], ["Br", "2i", 0.1745, 0.2539, 0.206], ["Br", "2i", 0.3245, 0.8163, 0.6488], ["Br", "2i", 0.3468, 0.2596, 0.757]], "relaxed_in": "r²SCAN+rVV10", "starting_structure": "a calculated one from the Alexandria database"}, "ground_state": {"method": "r²SCAN+rVV10", "program": "dft", "energy_above_hull_meV_per_atom": 98, "band_gap_eV": 0.59, "band_gap_with_spin_orbit_eV": 0.48, "magnetic_order": "ferromagnetic", "kind_of_order_is_decided_in_this_method": false}, "notes_on_the_results": {"notes": ["Both edges belong to the majority spin.", "The valence bands are as high at the zone-boundary point k = (0, 0, 0.5), to within 0.01 eV.", "HSE06 with spin–orbit coupling isn't set up here for magnets. The change that the coupling makes in r²SCAN+rVV10 would leave a gap of 1.56 eV, but what it does to this partly filled shell there needn't hold in HSE06.", "The remaining notes are on the crystal's structure and ground state.", "The crystal's relaxation began in space group C2/m with 11 atoms in the primitive cell, and didn't keep that symmetry.", "The ground state's moments on protactinium are the spins alone, without the orbital moments that spin–orbit coupling brings. The real moments on protactinium, and their order, may be quite different, or they may vanish.", "The magnetic order is undecided, since the lowest states are too close to rank with confidence.", "The gap depends on the order: in r²SCAN+rVV10 and on the same k-points, another state, with opposed spins and no net moment, has a gap that is 0.19 eV wider."]}, "run_times": {"this_property": ["HSE06 single point with band energies, 2 runs (11 atoms, 18 k-points, bands at 7 k-points, spin-polarised): 6.8 to 7.8 min each on 16 vCPUs (Intel Xeon).", "PBEsol+U single point, 2 runs (11 atoms, 8 k-points, spin-polarised): 21 to 48 s each on 4 vCPUs (Intel Xeon).", "PBEsol+U search for the lowest filling of the orbitals (11 atoms, 8 k-points, spin-polarised, light settings): 64 s on 4 vCPUs (Intel Xeon).", "Together these used 4.0 vCPU-hours."]}}